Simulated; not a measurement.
{"formula": "BCl3", "space_group": "P6_3/m", "property": "electric field gradients and quadrupole couplings", "method": {"name": "r²SCAN+rVV10", "program": "dft", "known_error": "In our tests on 74 crystals, 83 quadrupole couplings of various elements lay typically 10% from the measured ones, and within 25% four times in five, though small ones can be far off."}, "notes": ["The gradients are for atoms at rest. Vzz is the tensor's principal value of largest size. A coupling is the size of eQVzz/h, for the isotope's tabulated quadrupole moment Q (Stone, IAEA, INDC(NDS)-0833, 2021).", "The remaining notes are on the crystal's structure and ground state.", "In a crystal of molecules, the gap in r²SCAN+rVV10 was typically 35 to 45% narrower than by G₀W₀ in our tests."], "structure": {"cell": {"a": 6.003, "c": 6.356}, "sites": [["B", "2c", "1/3", "2/3", 0.25], ["Cl", "6h", 0.0523, 0.3686, 0.25]], "relaxed_in": "r²SCAN+rVV10", "starting_structure": "a measured one from the Crystallography Open Database"}, "values": {"sites": {"B": {"Vzz_1e21_V_per_m2": 2.4, "asymmetry": 0.0, "isotope": "11B", "quadrupole_coupling_size_MHz": 2.35, "highest_NQR_line_MHz": 1.18}, "Cl": {"Vzz_1e21_V_per_m2": 20.7, "asymmetry": 0.57, "Vzz_axis": "at right angles to c (towards a neighbouring B)", "isotope": "35Cl", "quadrupole_coupling_size_MHz": 40.9, "highest_NQR_line_MHz": 21.5}}}, "ground_state": {"method": "r²SCAN+rVV10", "program": "dft", "energy_above_hull_meV_per_atom": 0, "magnetic_order": "none"}, "notes_on_the_results": {"notes": ["By Löwdin's projections, Cl's p orbital along the axis of Vzz holds 1.47 electrons, and the two across it 1.86 each on average. These counts move charge from anions to cations, so they compare only between sites with like neighbours, and to about 0.03 electron. In our tests such counts followed large changes of a gradient, but not always those of about 10%.", "The remaining notes are on the crystal's structure and ground state.", "Its volume ends 5% smaller than in the measured structure from which it began. The calculation leaves out thermal and zero-point expansion."]}, "run_times": {"this_property": ["r²SCAN+rVV10 single point with electric field gradients (8 atoms, 6×6×6 k-mesh): 6 s on 4 vCPUs (AMD EPYC).", "r²SCAN+rVV10 single point (8 atoms, 6×6×6 k-mesh): 10 s on 4 vCPUs (AMD EPYC).", "Together these used 64 vCPU-seconds."]}}